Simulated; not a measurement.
{"formula": "Au4InSn12", "space_group": "Im-3", "property": "relaxed structure and formation energy", "method": {"name": "r²SCAN", "program": "our DFT code", "known_error": "On alloys and other crystals with few anions or none in our tests, it missed measured formation enthalpies by 0.05 eV per atom and volumes by 1.5% on average. Its competing phases and elements may have used any of our builds. Put on one zero, their energies agreed within 0.13 meV per atom in nine of ten, but about one magnetic run in fifty ended in another state."}, "notes": ["A learned potential took the relaxation's first steps, and DFT finished it. No distortion of lower symmetry was looked for, except any that an order of spins or orbitals brings, so the crystal may be unstable against one.", "The values with spin–orbit coupling rest on a further run, with no atom moved. All the others leave it out. In our tests on six compounds, our DFT code and VASP differed by 0.01 eV per atom on average in the coupling's effect on the formation energy.", "The hull is built from a list of measured and predicted phases of these elements, in the same method. Most of those were relaxed by a learned potential and then loosely by DFT, which in a few left the potential's cell as it was.", "In our tests the cohesive energies of 22 transition metals missed by 0.4 eV per atom on average, and a compound carries its elements' errors in proportion.", "The states at the Fermi level are averaged over about 0.1 eV.", "The formation energy is relative to fcc Au, tetragonal In and grey Sn.", "Our list of phases has no other structure of this formula, so none was compared.", "r²SCAN puts grey tin, the reference for Sn, about 0.1 eV per atom too far below white tin, the metal (against the real difference in Mehl et al., arXiv:2010.07168). So a metal's formation energy can be about 0.1 eV too high for each Sn atom, as our fit to measured intermetallics also finds, with a wide scatter. That changes its energy above the hull only where elemental Sn is a competing phase."], "values": {"formation_energy_eV_per_atom": -0.033, "energy_above_hull_meV_per_atom": 53, "cohesive_energy_eV_per_atom": 3.28, "band_gap_eV": 0.0, "states_at_fermi_level_per_eV_per_atom": 0.44, "unenhanced_sommerfeld_coefficient_mJ_per_K2_per_mol_of_atoms": 1.03, "density_g_per_cm3": 8.6, "volume_Å3_per_atom": 26.42, "magnetic_order": "none", "formation_energy_with_spin_orbit_eV_per_atom": -0.048, "band_gap_with_spin_orbit_eV": 0.0, "states_at_fermi_level_with_spin_orbit_per_eV_per_atom": 0.43, "dimensions_of_bonding": 3, "is_polar": false, "nearest_neighbours_Å": {"Au–Sn": 2.75, "In–Sn": 3.66}, "neighbours": {"Au": "6 Sn at 2.75 Å [octahedron, angles 83 to 97°]", "In": "12 Sn at 3.66 Å", "Sn": "2 Au at 2.75 Å, 2 Sn at 2.96 Å and 1 In at 3.66 Å"}, "lowest_mixture_of_other_formulas": [{"formula": "Au2Sn3", "space_group": "Pnma", "share_of_atoms": 0.515, "formation_energy_eV_per_atom": -0.115, "structure_is_from": "our own calculations"}, {"formula": "Sn", "share_of_atoms": 0.397}, {"formula": "AuIn2", "space_group": "Fm-3m", "share_of_atoms": 0.088, "formation_energy_eV_per_atom": -0.312, "structure_is_from": "the Materials Project"}], "energy_above_that_mixture_meV_per_atom": 53}, "structure": {"cell": {"a": 9.649}, "sites": [["Au", "8c", 0.25, 0.25, 0.25], ["In", "2a", 0, 0, 0], ["Sn", "24g", 0, 0.1532, 0.3468]], "relaxed_in": "r²SCAN", "before_relaxation": {"source": "a calculated one from the Alexandria database", "space_group": "Im-3", "cell": {"a": 9.742}, "sites": [["Au", "8c", 0.25, 0.25, 0.25], ["In", "2a", 0, 0, 0], ["Sn", "24g", 0, 0.153, 0.3465]]}}, "notes_on_the_results": {"notes": ["The relaxed crystal is itself among the listed phases, one from Alexandria.", "No moments survive from a start with parallel spins."]}, "run_times": {"relaxation_and_ground_state": ["The learned potential PET-MAD, first guess at the structure, which DFT may not use (17 atoms): 11 s on 4 vCPUs (AMD EPYC).", "Our DFT code, r²SCAN single point, 2 runs (17 atoms): 22 s (5×5×5 k-mesh, light settings) and 25 s (3×3×3 k-mesh, spin-polarised) on 4 vCPUs (Intel Xeon).", "Our DFT code, r²SCAN single point (17 atoms, 5×5×5 k-mesh, spin-polarised, light settings): 11 s on 16 vCPUs (Intel Xeon).", "Our DFT code, r²SCAN relaxation, 2 runs (17 atoms): 11 s (6×6×6 k-mesh, 3 steps) and 15 s (5×5×5 k-mesh, 5 steps) on 16 vCPUs (Intel Xeon).", "Our DFT code, r²SCAN single point with band energies (17 atoms, 5×5×5 k-mesh, bands at 35 k-points): 10 s on 16 vCPUs (Intel Xeon).", "Our DFT code, r²SCAN single point with density of states (17 atoms, 4×4×4 k-mesh, 8×8×8 k-mesh for the density of states): 12 s on 16 vCPUs (Intel Xeon).", "Our DFT code, r²SCAN+SOC single point with density of states (17 atoms, 4×4×4 k-mesh, 8×8×8 k-mesh for the density of states): 31 s on 16 vCPUs (Intel Xeon).", "Together these used 28 vCPU-minutes."]}}